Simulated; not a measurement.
{"series": "cyclo[CH(SiI2)CHCHCHCH]* → (Cp)* + SiI2* (Cp is cyclopentadienyl, C5H5), on the clean faces of conductors", "what_changes": "the face", "about": "These values are gathered from the members' own records, and the series may have further members that aren't given here. A pair of members is compared in the methods that have both. The methods disagree on it if two put it in opposite orders, each by more than any stated margin, and it's otherwise too close to tell if one is within that margin. Signs are counted likewise. A percentage is null where the mean size is within the margin. Agreement between methods doesn't show that they're right.", "quantities": [{"quantity": "the reaction's energy, in eV", "methods_and_checks": ["Plane-wave PAW DFT. rev-vdW-DF2 made the structures and vibrations, from starts that learned potentials proposed, and r²SCAN+rVV10, optB88-vdW and RPBE are single points on those structures. optB88-vdW is close kin to rev-vdW-DF2, so their agreement shows little, and RPBE has no dispersion, so it binds large fragments too weakly. A star marks what is adsorbed. Each fragment is alone in its cell on a clean face, where a film that grows is crowded and rough. Energies are electronic, with no zero-point energy unless they say so. Against 9 binding energies of H, O and small molecules on Ru, Rh and Ir, derived from measurements, the mean absolute error was 0.33 eV (29% of the mean size) in rev-vdW-DF2, 0.49 (43%) in r²SCAN+rVV10, 0.33 (29%) in optB88-vdW and 0.29 (25%) in RPBE. In rev-vdW-DF2, all of them were too strong. RPBE's error is mostly that of NH₃ and two alkanes, which it binds too weakly or not at all. In rev-vdW-DF2, 7 differences between them of over 0.2 eV (0.61 on average) were 25% off, and 100% had the right sign. So rev-vdW-DF2 missed our pass mark (0.2 eV and 25%, with differences under 50% off and 85% right in sign). Trends between faces are barely tested. No measured case had a halogen, a precursor or a large ligand, or was on Mo or a compound."], "members": [{"member": "C49-TiSi₂(021)", "rev-vdW-DF2": -0.18, "r²SCAN+rVV10": -0.1, "optB88-vdW": -0.25, "RPBE": -0.39}, {"member": "C54-TiSi₂(111)", "note": "(Cp)* moves an atom of the slab by 1.39 Å, so it doesn't simply lie on the face as that was cut.", "rev-vdW-DF2": -0.14, "r²SCAN+rVV10": -0.18, "optB88-vdW": -0.18, "RPBE": -0.29}, {"member": "C54-TiSi₂(131)", "r²SCAN+rVV10": -0.67, "optB88-vdW": -0.78, "RPBE": -1.07}, {"member": "CoSi(100)", "note": "cyclo[CH(SiI2)CHCHCHCH]* is 0.48 eV higher in rev-vdW-DF2 in the lowest pose found with no bond past the usual limit.", "rev-vdW-DF2": 0.1, "r²SCAN+rVV10": 0.16, "optB88-vdW": 0.0, "RPBE": -0.16}, {"member": "CoSi₂(110)", "rev-vdW-DF2": 0.05, "r²SCAN+rVV10": 0.19, "optB88-vdW": 0.09, "RPBE": -0.15}, {"member": "CoSi₂(111)", "rev-vdW-DF2": -0.01, "r²SCAN+rVV10": -0.08, "optB88-vdW": 0.06, "RPBE": -0.3}, {"member": "CsCl-type RuSi(110)", "rev-vdW-DF2": 0.5, "r²SCAN+rVV10": 0.69, "optB88-vdW": 0.51, "RPBE": 0.61}, {"member": "HfSi(210)", "rev-vdW-DF2": -0.42, "r²SCAN+rVV10": -0.41, "optB88-vdW": -0.39, "RPBE": -0.52}, {"member": "IrSi(011)", "rev-vdW-DF2": 0.35, "r²SCAN+rVV10": 0.31, "optB88-vdW": 0.29, "RPBE": -0.2}, {"member": "MnP-type RhSi(011)", "rev-vdW-DF2": 0.71, "r²SCAN+rVV10": 0.84, "optB88-vdW": 0.63, "RPBE": 0.27}, {"member": "Mo₃Si(110)", "rev-vdW-DF2": 0.25, "r²SCAN+rVV10": 0.4, "optB88-vdW": 0.19, "RPBE": 0.04}, {"member": "Mo₅Si₃(110)", "rev-vdW-DF2": 0.24, "r²SCAN+rVV10": 0.25, "optB88-vdW": 0.23, "RPBE": 0.16}, {"member": "NbSi₂(10-12)", "note": "cyclo[CH(SiI2)CHCHCHCH]* is 0.14 eV higher in rev-vdW-DF2 in the lowest pose found with no bond past the usual limit. SiI2* moves distant atoms of the slab by up to 0.8 Å, so its energy may include a change of the face itself.", "rev-vdW-DF2": 0.43, "r²SCAN+rVV10": 0.19, "optB88-vdW": 0.35, "RPBE": -0.1}, {"member": "NiSi(010)", "rev-vdW-DF2": -0.24, "r²SCAN+rVV10": -0.37, "optB88-vdW": -0.22, "RPBE": -0.46}, {"member": "NiSi(111)", "note": "SiI2* moves an atom of the slab by 0.88 Å, so it doesn't simply lie on the face as that was cut. ", "rev-vdW-DF2": -0.35, "r²SCAN+rVV10": -0.63, "optB88-vdW": -0.26, "RPBE": -0.48}, {"member": "PtSi(011)", "rev-vdW-DF2": 0.54, "r²SCAN+rVV10": 0.62, "optB88-vdW": 0.58, "RPBE": 0.19}, {"member": "TaSi₂(10-12)", "rev-vdW-DF2": 0.47, "r²SCAN+rVV10": 0.43, "optB88-vdW": 0.46, "RPBE": 0.06}, {"member": "TiSi(210)", "rev-vdW-DF2": -0.38, "r²SCAN+rVV10": -0.31, "optB88-vdW": -0.39, "RPBE": -0.63}, {"member": "Ti₅Si₃(0001)", "note": "cyclo[CH(SiI2)CHCHCHCH]* moves an atom of the slab by 0.95 Å, so it doesn't simply lie on the face as that was cut. cyclo[CH(SiI2)CHCHCHCH]* has no spin in r²SCAN+rVV10, which would make the slab a stronger magnet. Its energy includes rev-vdW-DF2's change with spin less the clean slab's, of -0.01 eV. cyclo[CH(SiI2)CHCHCHCH]* had the program's warning on its electronic state: unconfirmed state. (Cp)* has no spin in r²SCAN+rVV10, which would make the slab a stronger magnet. Its energy includes rev-vdW-DF2's change with spin less the clean slab's, of -0.02 eV. (Cp)* had the program's warning on its electronic state: unconfirmed state. SiI2* has no spin in r²SCAN+rVV10, which would make the slab a stronger magnet. Its energy includes rev-vdW-DF2's change with spin less the clean slab's, of -0.01 eV. SiI2* had the program's warning on its electronic state: unconfirmed state.", "rev-vdW-DF2": -1.54, "r²SCAN+rVV10": -1.57, "optB88-vdW": -1.48, "RPBE": -1.42}, {"member": "ZrSi₂(021)", "rev-vdW-DF2": -0.5, "r²SCAN+rVV10": -0.53, "optB88-vdW": -0.47, "RPBE": -0.83}, {"member": "hexagonal MoSi₂(10-11)", "note": "cyclo[CH(SiI2)CHCHCHCH]* moves an atom of the slab by 0.85 Å, so it doesn't simply lie on the face as that was cut. SiI2* moves an atom of the slab by 0.87 Å, so it doesn't simply lie on the face as that was cut.", "rev-vdW-DF2": -0.02, "r²SCAN+rVV10": 0.07, "optB88-vdW": -0.04, "RPBE": -0.4}, {"member": "tetragonal MoSi₂(110)", "rev-vdW-DF2": 0.3, "r²SCAN+rVV10": 0.5, "optB88-vdW": 0.34, "RPBE": 0.46}, {"member": "tetragonal MoSi₂(112)", "note": "cyclo[CH(SiI2)CHCHCHCH]* moves an atom of the slab by 0.99 Å, so it doesn't simply lie on the face as that was cut. (Cp)* moves an atom of the slab by 1.29 Å, so it doesn't simply lie on the face as that was cut. SiI2* has a pose 0.12 eV lower in rev-vdW-DF2 that counts as broken, though its Si–I distance is only 3.30 Å, so its energy depends on where a bond is taken to end.", "rev-vdW-DF2": 0.59, "r²SCAN+rVV10": 0.6, "optB88-vdW": 0.54, "RPBE": 0.2}, {"member": "δ-Ni₂Si(100)", "note": "SiI2* is 0.12 eV higher in rev-vdW-DF2 in the lowest pose found with no bond past the usual limit.", "rev-vdW-DF2": 0.04, "r²SCAN+rVV10": 0.26, "optB88-vdW": 0.01, "RPBE": 0.1}]}, {"quantity": "the barrier, as the rise from the reactants to the highest of them, the top and the products, in eV", "methods_and_checks": ["Plane-wave PAW DFT. rev-vdW-DF2 made the structures and vibrations, from starts that learned potentials proposed, and r²SCAN+rVV10, optB88-vdW and RPBE are single points on those structures. optB88-vdW is close kin to rev-vdW-DF2, so their agreement shows little, and RPBE has no dispersion, so it binds large fragments too weakly. A star marks what is adsorbed. Each fragment is alone in its cell on a clean face, where a film that grows is crowded and rough. Energies are electronic, with no zero-point energy unless they say so. Against 15 barriers of small molecules on Ru, Rh, Ir and NiAl, derived from measurements (three are those of functionals that match molecular beams, one of them RPBE), the mean absolute error was 0.41 eV (46% of the mean size) in rev-vdW-DF2, 0.50 (55%) in r²SCAN+rVV10, 0.35 (39%) in optB88-vdW and 0.16 (18%) in RPBE. On average rev-vdW-DF2 put the 7 from the gas 0.56 eV (77%) too low, the 5 splittings on the surface 0.29 eV (31%) too low and the 3 recombinations 0.28 eV (22%) too high. In rev-vdW-DF2, 29 differences between them of over 0.2 eV (0.87 on average) were 58% off, and 86% had the right sign. So rev-vdW-DF2 missed our pass mark (0.2 eV and 25%, with differences under 50% off and 85% right in sign). RPBE met it. Trends between faces are barely tested. No measured case had a halogen, a precursor or a large ligand, or was on Mo or a silicide."], "members": [{"member": "C49-TiSi₂(021)", "rev-vdW-DF2": 1.29, "r²SCAN+rVV10": 1.42, "optB88-vdW": 1.04, "RPBE": 0.64}, {"member": "C54-TiSi₂(111)", "note": "(Cp)* moves an atom of the slab by 1.39 Å, so it doesn't simply lie on the face as that was cut.", "rev-vdW-DF2": 0.37, "r²SCAN+rVV10": 0.42, "optB88-vdW": 0.39, "RPBE": 0.53}, {"member": "C54-TiSi₂(131)", "r²SCAN+rVV10": 0.79, "optB88-vdW": 0.69, "RPBE": 0.63}, {"member": "CoSi(100)", "note": "cyclo[CH(SiI2)CHCHCHCH]* is 0.48 eV higher in rev-vdW-DF2 in the lowest pose found with no bond past the usual limit. ", "rev-vdW-DF2": 1.01, "r²SCAN+rVV10": 1.23, "optB88-vdW": 0.79, "RPBE": 0.72}, {"member": "CoSi₂(110)", "note": "Further bonds part past its top. ", "rev-vdW-DF2": 0.73, "r²SCAN+rVV10": 0.76, "optB88-vdW": 0.76, "RPBE": 0.69}, {"member": "CoSi₂(111)", "rev-vdW-DF2": 0.42, "r²SCAN+rVV10": 0.43, "optB88-vdW": 0.52, "RPBE": 0.36}, {"member": "CsCl-type RuSi(110)", "rev-vdW-DF2": 0.9, "r²SCAN+rVV10": 1.02, "optB88-vdW": 0.81, "RPBE": 0.78}, {"member": "HfSi(210)", "rev-vdW-DF2": 0.43, "r²SCAN+rVV10": 0.55, "optB88-vdW": 0.42, "RPBE": 0.42}, {"member": "IrSi(011)", "rev-vdW-DF2": 0.66, "r²SCAN+rVV10": 0.67, "optB88-vdW": 0.72, "RPBE": 0.56}, {"member": "MnP-type RhSi(011)", "rev-vdW-DF2": 1.0, "r²SCAN+rVV10": 1.13, "optB88-vdW": 1.02, "RPBE": 0.9}, {"member": "Mo₃Si(110)", "rev-vdW-DF2": 1.02, "r²SCAN+rVV10": 1.12, "optB88-vdW": 1.01, "RPBE": 0.92}, {"member": "Mo₅Si₃(110)", "rev-vdW-DF2": 0.92, "r²SCAN+rVV10": 1.0, "optB88-vdW": 0.89, "RPBE": 0.89}, {"member": "NbSi₂(10-12)", "note": "Further bonds part past its top. cyclo[CH(SiI2)CHCHCHCH]* is 0.14 eV higher in rev-vdW-DF2 in the lowest pose found with no bond past the usual limit. SiI2* moves distant atoms of the slab by up to 0.8 Å, so its energy may include a change of the face itself.", "rev-vdW-DF2": 1.13, "r²SCAN+rVV10": 1.27, "optB88-vdW": 1.0, "RPBE": 0.86}, {"member": "NiSi(010)", "rev-vdW-DF2": 1.06, "r²SCAN+rVV10": 1.14, "optB88-vdW": 1.02, "RPBE": 0.88}, {"member": "NiSi(111)", "note": "SiI2* moves an atom of the slab by 0.88 Å, so it doesn't simply lie on the face as that was cut. ", "rev-vdW-DF2": 0.57, "r²SCAN+rVV10": 0.61, "optB88-vdW": 0.54, "RPBE": 0.54}, {"member": "NiSi₂(111)", "rev-vdW-DF2": 1.3, "r²SCAN+rVV10": 1.6, "optB88-vdW": 1.38, "RPBE": 1.46}, {"member": "PtSi(011)", "rev-vdW-DF2": 1.1, "r²SCAN+rVV10": 1.28, "optB88-vdW": 1.21, "RPBE": 1.19}, {"member": "ScSi(010)", "note": "Further bonds part past its top.", "rev-vdW-DF2": 0.52, "r²SCAN+rVV10": 0.48, "optB88-vdW": 0.48, "RPBE": 0.34}, {"member": "TaSi₂(10-12)", "rev-vdW-DF2": 1.13, "r²SCAN+rVV10": 1.12, "optB88-vdW": 1.15, "RPBE": 0.94}, {"member": "TiSi(210)", "note": "The saddle's mode hardly changes the reacting Si–C distance, so it's mainly another motion, such as a turn, a slide or an approach to the slab. Further bonds part past its top. ", "rev-vdW-DF2": 0.19, "r²SCAN+rVV10": 0.28, "optB88-vdW": 0.12, "RPBE": 0.07}, {"member": "Ti₅Si₃(0001)", "note": "cyclo[CH(SiI2)CHCHCHCH]* moves an atom of the slab by 0.95 Å, so it doesn't simply lie on the face as that was cut. cyclo[CH(SiI2)CHCHCHCH]* has no spin in r²SCAN+rVV10, which would make the slab a stronger magnet. Its energy includes rev-vdW-DF2's change with spin less the clean slab's, of -0.01 eV. cyclo[CH(SiI2)CHCHCHCH]* had the program's warning on its electronic state: unconfirmed state. (Cp)* has no spin in r²SCAN+rVV10, which would make the slab a stronger magnet. Its energy includes rev-vdW-DF2's change with spin less the clean slab's, of -0.02 eV. (Cp)* had the program's warning on its electronic state: unconfirmed state. SiI2* has no spin in r²SCAN+rVV10, which would make the slab a stronger magnet. Its energy includes rev-vdW-DF2's change with spin less the clean slab's, of -0.01 eV. SiI2* had the program's warning on its electronic state: unconfirmed state. The top has no spin in r²SCAN+rVV10, which would make the slab a stronger magnet. Its energy includes rev-vdW-DF2's change with spin less the clean slab's, of -0.04 eV. The top had the program's warning on its electronic state: unconfirmed state.", "rev-vdW-DF2": 0.89, "r²SCAN+rVV10": 1.01, "optB88-vdW": 0.95, "RPBE": 1.05}, {"member": "ZrSi₂(021)", "note": "On the lowest proposed path DFT found no saddle, and its start relaxed straight to the products. ", "rev-vdW-DF2": 0.26, "r²SCAN+rVV10": 0.4, "optB88-vdW": 0.27, "RPBE": 0.13}, {"member": "hexagonal MoSi₂(10-11)", "note": "cyclo[CH(SiI2)CHCHCHCH]* moves an atom of the slab by 0.85 Å, so it doesn't simply lie on the face as that was cut. SiI2* moves an atom of the slab by 0.87 Å, so it doesn't simply lie on the face as that was cut. The top moves an atom of the slab by 0.82 Å, so it doesn't simply lie on the face as that was cut.", "rev-vdW-DF2": 0.84, "r²SCAN+rVV10": 1.0, "optB88-vdW": 0.82, "RPBE": 0.78}, {"member": "tetragonal MoSi₂(110)", "rev-vdW-DF2": 0.88, "r²SCAN+rVV10": 1.07, "optB88-vdW": 0.87, "RPBE": 1.01}, {"member": "tetragonal MoSi₂(112)", "note": "cyclo[CH(SiI2)CHCHCHCH]* moves an atom of the slab by 0.99 Å, so it doesn't simply lie on the face as that was cut. (Cp)* moves an atom of the slab by 1.29 Å, so it doesn't simply lie on the face as that was cut. SiI2* has a pose 0.12 eV lower in rev-vdW-DF2 that counts as broken, though its Si–I distance is only 3.30 Å, so its energy depends on where a bond is taken to end.", "rev-vdW-DF2": 1.13, "r²SCAN+rVV10": 1.28, "optB88-vdW": 1.14, "RPBE": 0.98}, {"member": "δ-Ni₂Si(100)", "note": "SiI2* is 0.12 eV higher in rev-vdW-DF2 in the lowest pose found with no bond past the usual limit.", "rev-vdW-DF2": 1.37, "r²SCAN+rVV10": 1.68, "optB88-vdW": 1.15, "RPBE": 1.29}]}]}